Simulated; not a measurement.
{"formula": "GaAlN2", "space_group": "P3m1", "property": "band gap under pressure", "method": {"name": "r²SCAN, from cells of slightly less and more volume with the shape and atoms relaxed, at 0 K", "program": "dft", "known_error": "In our tests of r²SCAN on nine mostly stiff crystals without moments, the gap's dE/d ln V was on average 1.0 eV from the measured one and its dE/dP 7 meV per GPa, though a soft crystal's error per GPa can be many times that."}, "notes": ["The remaining notes are on the crystal's structure and ground state.", "The gap in r²SCAN is typically 20 to 30% too narrow, by our tests."], "values": {"gap_slope_with_pressure_meV_per_GPa": 37.2, "gap_slope_with_log_volume_eV": -7.6, "least_direct_gap_slope_with_log_volume_eV": -7.6, "hydrostatic_bulk_modulus_GPa": 205}, "measured": ["Measured on Al0.5Ga0.5N (alloy, P63mc): pressure slope of the gap 40 meV/GPa."], "structure": {"cell": {"a": 3.143, "c": 5.093}, "sites": [["Ga", "1a", 0, 0, 0], ["Al", "1b", "1/3", "2/3", 0.498], ["N", "1a", 0, 0, 0.3852], ["N", "1b", "1/3", "2/3", 0.8698]], "relaxed_in": "r²SCAN", "starting_structure": "a calculated one from the Materials Project"}, "ground_state": {"method": "r²SCAN", "program": "dft", "energy_above_hull_meV_per_atom": 8, "band_gap_eV": 3.4, "magnetic_order": "none"}, "notes_on_the_results": {"notes": ["With 2% less and more volume (steps of 0.02 in ln V), and the shape and atoms relaxed, the pressure changes by +4.26 and −3.92 GPa, which is a bulk modulus of 205 GPa. Each 1% of volume changes a by 0.33% and c by 0.34%.", "The r²SCAN gap changes by +152 meV when squeezed and by −152 meV when stretched, so dE/d ln V is −7.60 eV and dE/dP is 37.2 meV per GPa.", "The gap stays direct, so the least direct gap has nearly the same slope."]}, "run_times": {"this_property": ["r²SCAN relaxation in a fixed cell, 5 runs (4 atoms, 972 k-points): from 3 s (1 step) to 10 s (6 steps) on 4 vCPUs (AMD EPYC), summing to 34 s.", "r²SCAN single point with band energies, 3 runs (4 atoms, 243 k-points, bands at 68 k-points): 1 to 2 s each on 4 vCPUs (AMD EPYC), summing to 5 s.", "Together these used 2.6 vCPU-minutes."]}}